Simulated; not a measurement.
{"formula": "MnCoAs", "space_group": "Pnma", "property": "magnetic ground state among collinear orders", "method": {"name": "r²SCAN", "program": "dft", "known_error": "On metals of V to Ni other than oxides and halides in our tests, it told rightly whether a magnet has a net moment or is an antiferromagnet in 82 of 96, made strong magnets' net moments 14% too large on average, and gave moments to 13 of 22 that have no magnetic order. Its competing phases and elements may have used one too. Put on one zero, their energies agreed within 0.13 meV per atom in nine of ten, but about one magnetic run in fifty ended in another state."}, "notes": ["The moments are spins alone, and a site's is that within a sphere whose radius is about 0.4 of its atom's shortest bond.", "Moments that are too large can reverse the polarisation's sign, as they do in iron.", "A real form can lie above another if it is made at high pressure or temperature. DFT can also misrank two forms, as r²SCAN puts rutile above anatase, and hcp Co above bcc.", "r²SCAN puts the magnetic metals Cr, Fe and Co too low in energy beside many of their compounds, so one that has been made can seem unstable, most of all where that element is among its competing phases.", "In our tests r²SCAN made most magnetic metals' net moments too large, a few by over half. A weak moment can be several times too large, and even a large one may not be real.", "r²SCAN's large moments on Mn made several metals' volumes over 5% too large in our tests."], "caution": "Some of these results are doubtful; see the notes after them.", "structure": {"cell": {"a": 6.278, "b": 3.668, "c": 6.921}, "sites": [["Mn", "4c", 0.0274, 0.25, 0.1745], ["Co", "4c", 0.1374, 0.25, 0.5628], ["As", "4c", 0.264, 0.25, 0.8757]], "relaxed_in": "r²SCAN", "starting_structure": "a calculated one from the Materials Project"}, "values": {"magnetic_order": "ferrimagnetic", "kind_of_order_is_decided_in_this_method": true, "net_moment_μB_per_formula_unit": 3.08, "magnetisation_T": 0.9, "site_moments_μB": {"Mn": 3.69, "Co": -0.63, "As": -0.05}, "spin_polarisation_at_fermi_level_percent": -7, "list_of_orders": [{"order": "parallel spins on Mn with Co opposed", "energy_meV_per_magnetic_atom": 0}, {"order": "spins opposed in none of the Mn–Mn pairs at 3.05 Å, all at 3.31 Å and half at 6.66 Å", "energy_meV_per_magnetic_atom": 42}, {"order": "spins opposed in half of the Mn–Mn pairs at 3.05 Å, all at 3.31 Å and 1/4 at 6.66 Å", "energy_meV_per_magnetic_atom": 47}, {"order": "spins opposed in half of the Mn–Mn pairs at 3.05 Å, none at 3.31 Å and 1/4 at 6.66 Å", "energy_meV_per_magnetic_atom": 57}, {"order": "spins opposed in all of the Mn–Mn pairs at 3.05 Å, none at 3.31 Å and half at 6.66 Å", "energy_meV_per_magnetic_atom": 79}]}, "ground_state": {"method": "r²SCAN", "program": "dft", "energy_above_hull_meV_per_atom": 37}, "notes_on_the_results": {"notes": ["By their coarse meshes of k-points, the list's energies can be several meV off.", "The polarisation is averaged over about 0.1 eV, and is negative since it favours the minority spin.", "The crystal lies 37 meV per atom above another structure of this formula, one built by analogy in space group P4/nmm.", "Spins are parallel out to 2.66 Å, and opposed in all of the Co–Mn pairs at 2.78 Å and in all at 2.90 Å.", "This is the lowest state found from 16 collinear starts. The list's distances and energies, per Mn or Co atom, are from rougher runs with fewer k-points, on the structure relaxed from parallel spins. With the two compared states relaxed and with the full k-points, the best other state whose large spins aren't parallel lies 31 meV per Mn or Co atom higher. The list leaves out further states, from +58 up."]}}